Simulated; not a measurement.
{"formula": "MnCu15Au4", "space_group": "P4/mmm", "property": "magnetic ground state among collinear orders", "method": {"name": "r²SCAN", "program": "dft", "known_error": "On metals of V to Ni other than oxides and halides in our tests, it told rightly whether a magnet has a net moment or is an antiferromagnet in 82 of 96, made strong magnets' net moments 14% too large on average, and gave moments to 13 of 22 that have no magnetic order. Its competing phases and elements may have used any of our builds. Put on one zero, their energies agreed within 0.13 meV per atom in nine of ten, but about one magnetic run in fifty ended in another state."}, "notes": ["The moments are spins alone, and a site's is that within a sphere whose radius is about 0.4 of its atom's shortest bond.", "A label such as Cu1 counts that element's sites, in the structure's order.", "The values with spin–orbit coupling rest on a further run, with no atom moved and the spins started along c. All the others leave it out.", "Plain r²SCAN's moments in the antiferromagnetic metals that we tested were about right where the measured ones are large, but 1 to 2 μB too high where those are about 2 μB or less. Plain r²SCAN also gives moments, small or large, to many metals that have no magnetic order."], "caution": "Some of these results are doubtful; see the notes after them.", "structure": {"cell": {"a": 3.716, "c": 18.654}, "sites": [["Mn", "1a", 0, 0, 0], ["Cu", "1c", 0.5, 0.5, 0], ["Cu", "2e", 0, 0.5, 0.5], ["Cu", "2h", 0.5, 0.5, 0.1972], ["Cu", "2h", 0.5, 0.5, 0.399], ["Cu", "4i", 0, 0.5, 0.096], ["Cu", "4i", 0, 0.5, 0.2984], ["Au", "2g", 0, 0, 0.1978], ["Au", "2g", 0, 0, 0.3993]], "relaxed_in": "r²SCAN", "starting_structure": "a calculated one from the Alexandria database"}, "values": {"magnetic_order": "antiferromagnetic", "kind_of_order_is_decided_in_this_method": true, "net_moment_μB_per_formula_unit": 0.0, "site_moments_μB": {"Mn": [3.88, -3.88], "Cu1": [0.08, -0.08], "Cu5": [0.04, -0.04]}, "with_spin_orbit": {"sizes_of_spin_moments_μB": {"Mn": 3.88}}, "without_it_on_the_same_k_points": {"sizes_of_spin_moments_μB": {"Mn": 3.88}}, "list_of_orders": [{"order": "the ground state's order (spins opposed in none of the Mn–Mn pairs at 3.71 Å and all at 18.73 Å)", "energy_meV_per_magnetic_atom": -11.8}, {"order": "parallel spins", "energy_meV_per_magnetic_atom": 0}, {"order": "spins opposed in half of the Mn–Mn pairs at 3.71 Å and all at 18.73 Å", "energy_meV_per_magnetic_atom": 56}, {"order": "spins opposed in half of the Mn–Mn pairs at 3.71 Å and none at 18.73 Å", "energy_meV_per_magnetic_atom": 64}, {"order": "spins opposed in all of the Mn–Mn pairs at 3.71 Å and all at 18.73 Å", "energy_meV_per_magnetic_atom": 106}]}, "ground_state": {"method": "r²SCAN", "program": "dft", "energy_above_hull_meV_per_atom": 25}, "notes_on_the_results": {"notes": ["By their coarse meshes of k-points, the list's energies can be several meV off.", "Spins are parallel out to 18.58 Å, and opposed in all of the Mn–Mn pairs at 18.65 Å and in none at 18.95 Å. The spins form alternating (001) layers, 18.7 Å apart.", "This is the lowest state found from six collinear starts. The list's distances and energies, per Mn, are from rougher runs with fewer k-points, on the structure relaxed from parallel spins. With the two compared states relaxed and with the full k-points, this state lies 5.7 meV per Mn below parallel spins. The list leaves out further states, from +132 up."]}}